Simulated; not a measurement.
{"formula": "La2CrO5", "space_group": "Pnma", "property": "a calculation that gave no result", "of": {"calculation": "magnetocrystalline anisotropy", "settings": {"functional": "r2SCAN", "self-consistent": false}}, "method": {"name": "magnetocrystalline anisotropy, for the crystal as relaxed in r²SCAN+U (U = 1 eV on Cr)", "program": "dft"}, "notes": ["The remaining notes are on the crystal's structure and ground state.", "In our tests on oxides, the gap in r²SCAN with a U missed measured ones by 0.5 eV on average, and was about as often too wide as too narrow.", "r²SCAN+U can choose the wrong magnetic order, or give one to a crystal that really has none."], "structure": {"cell": {"a": 10.919, "b": 4.013, "c": 11.043}, "sites": [["La", "4c", 0.0875, 0.25, 0.2135], ["La", "4c", 0.1382, 0.25, 0.5597], ["Cr", "4c", 0.1991, 0.25, 0.8676], ["O", "4c", 0.0475, 0.25, 0.8199], ["O", "4c", 0.2273, 0.25, 0.0285], ["O", "4c", 0.2654, 0.25, 0.3707], ["O", "4c", 0.2929, 0.25, 0.733], ["O", "4c", 0.4885, 0.25, 0.0998]], "relaxed_in": "r²SCAN+U (U = 1 eV on Cr)", "starting_structure": "a calculated one from the Alexandria database"}, "ground_state": {"method": "r²SCAN+U", "program": "dft", "energy_above_hull_meV_per_atom": 41, "magnetic_order": "antiferromagnetic"}, "notes_on_the_results": {"notes": ["The anisotropy is not settled, since the spins' response to spin–orbit coupling comes out unstable. An unstable response may be the method's fault, or the calculated collinear order may be no minimum."]}, "run_times": {"this_calculation": ["r²SCAN single point with force-theorem magnetic anisotropy, stopped by an error, 3 runs (32 atoms, 24 k-points, spin-polarised): 3.3 to 5.5 min each on 16 vCPUs (Intel Xeon), summing to 13 min."]}}